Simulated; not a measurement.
{"material": "amorphous B₅₇Mg₁₉Al₁₈Si₆ oxide", "family": "silicate glasses and oxynitrides", "design": {"base": "B", "second": "Si", "second_percent": 6, "third": "Al", "third_percent": 18, "fourth": "Mg", "fourth_percent": 19, "nitrogen": 0}, "nominal_atomic_percent": {"Al": 7.39, "B": 23.41, "Mg": 7.8, "O": 58.93, "Si": 2.46}, "method": "One cell of this glass, which learned potentials quenched from the melt and DFT then relaxed. One cell's values scatter about the glass's. Springs kept the hot anions from pairing. So fast a quench leaves more disorder than a real glass has, and the composition may really crystallise or unmix. VASP then calculated the cells in r²SCAN+rVV10 at one k-point, without spin. A cell counts as relaxed if no force is over 0.15 eV/Å. A learned potential proposes how the ions follow a strain or a field, and directions in which it slides are pinned. That can leave one cell's modulus a fifth too high. The moduli are Voigt's averages, an upper bound. Neighbours are counted within 1.32 times the cation's usual distance to its three nearest anions, and their means are over the cations. The mean bond length averages each kind of bond's median. The formation energy is from the elements' crystals and molecules, whose runs had their own cutoff and k-meshes, with no correction. The electrons' responses are plain r²SCAN's. The spectrum is of independent electrons on a finer mesh, with the empty bands raised by HSE06's shift. Tauc's line is fitted where α is 30,000 to 200,000 per cm, and no gap is given where it ends well below the cells' lowest transitions. The index is at 633 nm, from ε∞ in a finite field, with that spectrum's dispersion.", "check_against_measurements": {"summary": "Against measurements on dense films and bulk glasses of oxides and oxynitrides, this method's mean error, and its root-mean-square error in a change, were: density 1% low and 5% (45 cases); Young's modulus 18% low and 21% (29 cases); index 1% high and 3% (34 cases); dielectric constant κ 3% low and 37% (76 cases); Tauc gap 13% low and 23% (31 cases, and 1 with no value). Over amorphous materials of all sorts, they were 1% high and 2% for 50 bond lengths, and 1% high and 13% for 53 coordination numbers. No formation energy or thermal conductivity was compared.", "properties": {"density": {"bar": "met", "least_change_taken_as_resolved": "12%"}, "Young's modulus": {"bar": "missed, with an error in a change of 21% (23% among films), against a bar of 11% and 64% for predicting no change", "least_change_taken_as_resolved": "26%"}, "refractive index": {"bar": "missed, with an error in a change of 4.1% among films, against a bar of 3.5% and 19% for predicting no change", "least_change_taken_as_resolved": "7%"}, "dielectric constant κ": {"bar": "missed, with an error in a change of 37% (45% among films), against a bar of 15% and 90% for predicting no change", "least_change_taken_as_resolved": "57%"}, "Tauc gap": {"bar": "missed, with an error in a change of 23%, against a bar of 9% and 39% for predicting no change", "least_change_taken_as_resolved": "26%"}, "mean bond length": {"bar": "missed, with an error in a change of 2.7% among films, against a bar of 2% and 22% for predicting no change", "least_change_taken_as_resolved": "4%"}, "mean coordination number": {"bar": "missed, with an error in a change of 13% (15% among films), against a bar of 10% and 69% for predicting no change", "least_change_taken_as_resolved": "17%"}}}, "atoms_in_the_cell": {"Al": 7, "B": 23, "Mg": 8, "O": 59, "Si": 3}, "density_g_per_cm3": 2.363, "youngs_modulus_gpa": 64.375, "mean_coordination": 3.732, "mean_bond_length_angstrom": 1.648, "formation_energy_ev_per_atom": -2.757, "static_dielectric_constant": 5.068, "refractive_index": 1.543, "tauc_gap_ev": 7.037, "bulk_modulus_gpa": 49.768, "shear_modulus_gpa": 25.06, "electronic_dielectric_constant": 2.351, "hse06_gap_between_levels_at_gamma_ev": 5.808, "failures": [], "structure_from_the_learned_potential": {"cubic_cell_side_angstrom": 10.547, "positions_angstrom": {"Al": [[6.814, 9.662, 0.535], [10.453, 9.044, 9.234], [9.865, 4.587, 1.927], [3.717, 2.738, 8.273], [3.095, 5.417, 8.31], [5.5, 4.474, 10.371], [2.694, 2.023, 3.843]], "B": [[1.369, 10.295, 4.951], [6.459, 3.463, 8.223], [4.719, 7.774, 8.385], [5.092, 5.136, 3.841], [7.373, 7.068, 4.876], [1.191, 3.211, 0.5], [6.434, 7.283, 10.184], [0.048, 3.354, 4.17], [2.919, 1.378, 0.027], [10.093, 10.166, 1.273], [2.815, 7.649, 0.749], [0.01, 9.083, 3.434], [0.673, 6.727, 3.541], [1.296, 5.646, 0.426], [5.469, 8.729, 4.916], [4.255, 3.432, 2.13], [3.819, 9.839, 0.979], [7.413, 5.799, 2.931], [9.812, 1.984, 0.04], [6.433, 10.464, 3.06], [5.505, 1.708, 4.341], [2.682, 8.738, 8.999], [1.809, 0.995, 7.028]], "Mg": [[5.756, 1.669, 0.141], [8.785, 4.616, 6.47], [6.03, 5.89, 6.516], [3.83, 10.134, 6.6], [2.133, 4.952, 3.097], [3.104, 6.992, 5.633], [0.95, 3.563, 6.637], [9.229, 7.297, 1.235]], "O": [[9.134, 2.055, 9.447], [5.252, 3.421, 1.213], [5.919, 9.555, 3.936], [10.365, 4.987, 7.565], [5.108, 10.152, 0.713], [2.946, 7.745, 9.923], [6.414, 7.859, 5.496], [3.35, 2.458, 2.253], [6.367, 5.003, 3.336], [3.778, 8.811, 8.125], [1.874, 6.761, 4.154], [1.591, 9.476, 8.939], [2.764, 3.953, 7.356], [10.349, 3.22, 0.478], [0.747, 1.734, 7.121], [2.818, 0.196, 0.724], [6.579, 3.309, 9.578], [3.994, 1.753, 9.843], [10.183, 10.092, 2.625], [10.275, 7.406, 8.721], [0.473, 9.293, 4.686], [1.764, 4.321, 1.058], [1.977, 6.553, 7.33], [0.221, 5.503, 3.202], [7.559, 7.063, 3.502], [3.426, 8.608, 1.506], [3.083, 1.243, 7.503], [4.717, 5.679, 5.005], [5.662, 10.505, 6.787], [5.773, 8.046, 9.209], [1.588, 5.574, 9.513], [4.184, 8.624, 5.314], [1.85, 10.32, 6.251], [8.288, 5.448, 1.963], [2.165, 6.569, 1.226], [10.018, 3.165, 2.968], [6.085, 6.057, 10.537], [6.526, 1.964, 5.232], [7.751, 1.451, 7.476], [9.984, 3.609, 5.334], [9.999, 0.869, 0.757], [9.262, 10.059, 8.543], [7.873, 6.128, 5.679], [4.094, 4.553, 3.01], [4.559, 6.566, 7.748], [5.914, 1.21, 3.101], [5.481, 2.563, 7.623], [10.435, 7.775, 3.014], [1.778, 2.151, 10.474], [1.843, 0.546, 3.991], [7.17, 0.408, 9.922], [7.006, 4.407, 7.454], [1.544, 3.326, 4.273], [4.226, 1.923, 4.707], [10.461, 5.822, 0.679], [7.398, 8.002, 0.319], [7.336, 10.139, 2.113], [10.093, 9.04, 0.478], [4.133, 4.366, 9.316]], "Si": [[8.352, 0.768, 8.812], [0.62, 6.189, 8.232], [6.326, 1.359, 6.723]]}}, "structure_relaxed_by_dft": {"cubic_cell_side_angstrom": 10.528, "positions_angstrom": {"Al": [[6.83, 9.652, 0.527], [10.444, 9.045, 9.214], [9.831, 4.578, 1.912], [3.718, 2.723, 8.262], [3.101, 5.395, 8.28], [5.5, 4.466, 10.361], [2.68, 2.009, 3.83]], "B": [[1.36, 10.254, 4.967], [6.451, 3.453, 8.213], [4.718, 7.765, 8.357], [5.069, 5.123, 3.826], [7.36, 7.065, 4.86], [1.184, 3.197, 0.503], [6.43, 7.271, 10.165], [0.03, 3.331, 4.164], [2.904, 1.363, 0.054], [10.057, 10.171, 1.282], [2.83, 7.635, 0.776], [10.522, 9.068, 3.436], [0.657, 6.712, 3.53], [1.313, 5.633, 0.424], [5.464, 8.733, 4.913], [4.229, 3.412, 2.117], [3.839, 9.81, 1.009], [7.382, 5.804, 2.903], [9.777, 1.998, 0.035], [6.439, 10.456, 3.049], [5.5, 1.726, 4.309], [2.683, 8.746, 8.998], [1.801, 0.973, 7.05]], "Mg": [[5.745, 1.662, 0.149], [8.767, 4.604, 6.464], [6.033, 5.891, 6.505], [3.82, 10.111, 6.59], [2.123, 4.946, 3.099], [3.099, 6.979, 5.603], [0.937, 3.542, 6.633], [9.223, 7.285, 1.199]], "O": [[9.138, 2.058, 9.399], [5.236, 3.411, 1.211], [5.908, 9.569, 3.94], [10.344, 4.975, 7.558], [5.123, 10.129, 0.713], [2.94, 7.762, 9.932], [6.412, 7.86, 5.499], [3.323, 2.433, 2.231], [6.335, 5.003, 3.292], [3.774, 8.799, 8.114], [1.859, 6.749, 4.145], [1.593, 9.489, 8.94], [2.748, 3.924, 7.347], [10.317, 3.235, 0.471], [0.739, 1.717, 7.145], [2.826, 0.173, 0.75], [6.577, 3.298, 9.569], [3.972, 1.757, 9.845], [10.171, 10.091, 2.635], [10.277, 7.404, 8.713], [0.452, 9.259, 4.696], [1.779, 4.301, 1.051], [1.98, 6.533, 7.301], [0.208, 5.484, 3.193], [7.519, 7.068, 3.48], [3.462, 8.574, 1.542], [3.085, 1.226, 7.5], [4.707, 5.67, 4.995], [5.656, 10.484, 6.751], [5.775, 8.029, 9.181], [1.609, 5.571, 9.491], [4.172, 8.613, 5.303], [1.836, 10.273, 6.27], [8.268, 5.454, 1.938], [2.182, 6.544, 1.239], [9.984, 3.158, 2.955], [6.057, 6.057, 0.015], [6.517, 1.981, 5.211], [7.743, 1.458, 7.441], [9.95, 3.576, 5.334], [9.917, 0.895, 0.781], [9.251, 10.038, 8.502], [7.865, 6.104, 5.642], [4.064, 4.529, 3.009], [4.553, 6.553, 7.727], [5.917, 1.224, 3.074], [5.473, 2.549, 7.613], [10.4, 7.763, 2.996], [1.739, 2.107, 10.481], [1.847, 0.529, 4.018], [7.17, 0.415, 9.89], [6.991, 4.402, 7.443], [1.53, 3.312, 4.259], [4.22, 1.941, 4.674], [10.457, 5.814, 0.671], [7.413, 7.989, 0.301], [7.346, 10.11, 2.107], [10.072, 9.049, 0.474], [4.15, 4.355, 9.28]], "Si": [[8.346, 0.77, 8.772], [0.627, 6.18, 8.215], [6.314, 1.363, 6.695]]}}, "run_times": ["melt and quench on the learned potential PET-MAD-S 1.6 (with VASP's single points, to correct its pressure), 6 runs (97 to 102 atoms): 2,854 to 6,021 s each on 4 vCPUs (AMD EPYC, Intel Xeon).", "r²SCAN+rVV10 relaxation in VASP, 6 runs (97 to 102 atoms): 298 to 888 s each on 16 vCPUs (AMD EPYC, Intel Xeon).", "r²SCAN response to a field in VASP, 4 runs (98 to 102 atoms): 447 to 1,003 s each on 16 vCPUs (AMD EPYC, Intel Xeon).", "r²SCAN+rVV10 force constants in VASP, 4 runs (98 to 102 atoms): 419 to 661 s each on 16 vCPUs (AMD EPYC).", "r²SCAN+rVV10 elastic constants in VASP, 6 runs (97 to 102 atoms): 583 to 910 s each on 16 vCPUs (AMD EPYC, Intel Xeon).", "HSE06 levels in VASP, 4 runs (98 to 102 atoms): 121 to 185 s each on 16 vCPUs (AMD EPYC).", "r²SCAN optical spectrum in VASP, 4 runs (98 to 102 atoms): 320 to 532 s each on 16 vCPUs (AMD EPYC, Intel Xeon)."]}